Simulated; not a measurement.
{"formula": "La7Pt2Ag2", "space_group": "Imm2", "property": "relaxed structure and formation energy", "method": {"name": "r²SCAN", "program": "dft", "known_error": "On alloys and other crystals with few anions or none in our tests, it missed measured formation enthalpies by 0.05 eV per atom and volumes by 1.5% on average. Its competing phases and elements may have used any of our builds. Put on one zero, their energies agreed within 0.13 meV per atom in nine of ten, but about one magnetic run in fifty ended in another state."}, "notes": ["A learned potential took the relaxation's first steps, and DFT finished it. No distortion of lower symmetry was looked for, except any that an order of spins or orbitals brings, so the crystal may be unstable against one.", "The values with spin–orbit coupling rest on a further run, with no atom moved and the spins started along c. All the others leave it out.", "The hull is built from a list of measured and predicted phases of these elements, in the same method. Most of those were relaxed by a learned potential and then loosely by DFT, which in a few left the potential's cell as it was.", "In our tests the cohesive energies of 22 transition metals missed by 0.4 eV per atom on average, and a compound carries its elements' errors in proportion.", "The states at the Fermi level are averaged over about 0.1 eV.", "A label such as La1 counts that element's sites, in the structure's order.", "The formation energy is relative to double hcp La, fcc Pt and fcc Ag.", "Our list of phases has no other structure of this formula, so none was compared.", "r²SCAN can give a metal moments that are too large, or that the real one lacks, and can choose the wrong order."], "caution": "Some of these results are doubtful; see the notes after them.", "values": {"formation_energy_eV_per_atom": -0.561, "energy_above_hull_meV_per_atom": 48, "cohesive_energy_eV_per_atom": 4.62, "band_gap_eV": 0.0, "states_at_fermi_level_per_eV_per_atom": 0.92, "unenhanced_sommerfeld_coefficient_mJ_per_K2_per_mol_of_atoms": 2.16, "density_g_per_cm3": 7.7, "volume_Å3_per_atom": 30.93, "magnetic_order": "antiferromagnetic", "kind_of_order_is_decided_in_this_method": true, "net_moment_μB_per_formula_unit": 0.0, "formation_energy_with_spin_orbit_eV_per_atom": -0.554, "band_gap_with_spin_orbit_eV": 0.0, "states_at_fermi_level_with_spin_orbit_per_eV_per_atom": 0.92, "dimensions_of_bonding": 3, "is_polar": true, "nearest_neighbours_Å": {"La–Pt": 2.99, "La–Ag": 3.16}, "neighbours": {"La1": "3 Ag (2 at 3.18 and 1 at 3.66 Å, the nearest two 78° apart) and 10 La (4 at 3.87, 4 at 3.94 and 2 at 4.01 Å)", "La2": "2 Pt at 3.02 Å, 3 Ag (2 at 3.26 and 1 at 3.30 Å) and 6 La at 3.71 to 4.06 Å", "La3": "3 Pt (2 at 2.99 and 1 at 3.28 Å), 1 Ag at 3.48 Å and 10 La at 3.71 to 4.01 Å", "La4": "2 Pt at 3.06 Å, 2 Ag at 3.16 Å and 7 La at 3.71 to 4.01 Å", "Pt": "7 La at 2.99 to 3.28 Å", "Ag1": "7 La (4 at 3.16, 2 at 3.30 and 1 at 3.66 Å)", "Ag2": "8 La (2 at 3.18, 4 at 3.26 and 2 at 3.48 Å)"}, "lowest_mixture_of_other_formulas": [{"formula": "La7Pt3", "space_group": "P6_3mc", "share_of_atoms": 0.606, "formation_energy_eV_per_atom": -0.844, "structure_is_from": "the Materials Project"}, {"formula": "LaAg", "space_group": "Pnma", "share_of_atoms": 0.303, "formation_energy_eV_per_atom": -0.268, "structure_is_by_analogy": true}, {"formula": "La2Ag", "space_group": "Pnma", "share_of_atoms": 0.091, "formation_energy_eV_per_atom": -0.181, "structure_is_by_analogy": true}], "energy_above_that_mixture_meV_per_atom": 48}, "structure": {"cell": {"a": 4.01, "b": 16.472, "c": 10.3}, "sites": [["La", "2a", 0, 0, 0], ["La", "4d", 0, 0.1232, 0.3922], ["La", "4d", 0, 0.3083, 0.597], ["La", "4d", 0, 0.3668, 0.249], ["Pt", "4d", 0, 0.2394, 0.8954], ["Ag", "2a", 0, 0, 0.6446], ["Ag", "2b", 0, 0.5, 0.7401]], "relaxed_in": "r²SCAN", "before_relaxation": {"source": "a calculated one from the Alexandria database", "space_group": "Imm2", "cell": {"a": 4.013, "b": 16.363, "c": 10.306}, "sites": [["La", "2a", 0, 0, 0], ["La", "4d", 0, 0.1244, 0.3968], ["La", "4d", 0, 0.3087, 0.6052], ["La", "4d", 0, 0.3671, 0.2545], ["Pt", "4d", 0, 0.2369, 0.9033], ["Ag", "2a", 0, 0, 0.6439], ["Ag", "2b", 0, 0.5, 0.7428]]}}, "notes_on_the_results": {"notes": ["In its magnetic order, a distortion strains the crystal by up to 0.8% and shifts atoms by up to 0.04 Å, which is averaged out in the structure that is given."]}, "run_times": {"relaxation_and_ground_state": ["The learned potential PET-MAD, first guess at the structure, which DFT may not use (11 atoms): 14 s on 4 vCPUs (AMD EPYC).", "r²SCAN single point, 2 runs (11 atoms): 28 s (135 k-points, light settings) and 1.8 min (40 k-points, spin-polarised) on 4 vCPUs (AMD EPYC).", "r²SCAN single point, 10 runs (spin-polarised): from 29 s (11 atoms, 144 k-points, light settings) to 7.0 min (22 atoms, 80 k-points, light settings) on 16 vCPUs (AMD EPYC), summing to 26 min.", "r²SCAN relaxation, 3 runs: from 26 s (11 atoms, 135 k-points, 5 steps) to 9.0 min (22 atoms, 80 k-points, spin-polarised, 6 steps) on 16 vCPUs (AMD EPYC), summing to 11 min.", "r²SCAN single point with band energies (22 atoms, 225 k-points, bands at 131 k-points, spin-polarised): 9.2 min on 16 vCPUs (AMD EPYC).", "r²SCAN single point with density of states (22 atoms, 40 k-points, 320-point k-mesh for the density of states, spin-polarised): 2.8 min on 16 vCPUs (AMD EPYC).", "r²SCAN+SOC single point with density of states (22 atoms, 40 k-points, 320-point k-mesh for the density of states): 9.8 min on 16 vCPUs (AMD EPYC).", "Together these used 16 vCPU-hours."]}}